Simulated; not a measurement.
{"material": "amorphous Zr₇₂Hf₂₈ oxynitride with 16% N", "family": "amorphous high-κ oxides", "design": {"base": "Zr", "second": "Hf", "second_percent": 28, "third": null, "third_percent": 0, "fourth": null, "fourth_percent": 0, "nitrogen": 16}, "nominal_atomic_percent": {"Hf": 9.82, "N": 10.39, "O": 54.55, "Zr": 25.25}, "method": "One cell of this glass, which learned potentials quenched from the melt and DFT then relaxed. One cell's values scatter about the glass's. Springs kept the hot anions from pairing. So fast a quench leaves more disorder than a real glass has, and the composition may really crystallise or unmix. VASP then calculated the cells in r²SCAN+rVV10 at one k-point, without spin. A cell counts as relaxed if no force is over 0.15 eV/Å. A learned potential proposes how the ions follow a strain or a field, and directions in which it slides are pinned. That can leave one cell's modulus a fifth too high. The moduli are Voigt's averages, an upper bound. Neighbours are counted within 1.32 times the cation's usual distance to its three nearest anions, and their means are over the cations. The mean bond length averages each kind of bond's median. The formation energy is from the elements' crystals and molecules, whose runs had their own cutoff and k-meshes, with no correction. The electrons' responses are plain r²SCAN's. The spectrum is of independent electrons on a finer mesh, with the empty bands raised by HSE06's shift. Tauc's line is fitted where α is 30,000 to 200,000 per cm, and no gap is given where it ends well below the cells' lowest transitions. The index is at 633 nm, from ε∞ in a finite field, with that spectrum's dispersion.", "check_against_measurements": {"summary": "Against measurements on dense films and bulk glasses of oxides and oxynitrides, this method's mean error, and its root-mean-square error in a change, were: density 1% low and 5% (45 cases); Young's modulus 18% low and 21% (29 cases); index 1% high and 3% (34 cases); dielectric constant κ 3% low and 37% (76 cases); Tauc gap 13% low and 23% (31 cases, and 1 with no value). Over amorphous materials of all sorts, they were 1% high and 2% for 50 bond lengths, and 1% high and 13% for 53 coordination numbers. No formation energy or thermal conductivity was compared.", "properties": {"density": {"bar": "met", "least_change_taken_as_resolved": "12%"}, "Young's modulus": {"bar": "missed, with an error in a change of 21% (23% among films), against a bar of 11% and 64% for predicting no change", "least_change_taken_as_resolved": "26%"}, "refractive index": {"bar": "missed, with an error in a change of 4.1% among films, against a bar of 3.5% and 19% for predicting no change", "least_change_taken_as_resolved": "7%"}, "dielectric constant κ": {"bar": "missed, with an error in a change of 37% (45% among films), against a bar of 15% and 90% for predicting no change", "least_change_taken_as_resolved": "57%"}, "Tauc gap": {"bar": "missed, with an error in a change of 23%, against a bar of 9% and 39% for predicting no change", "least_change_taken_as_resolved": "26%"}, "mean bond length": {"bar": "missed, with an error in a change of 2.7% among films, against a bar of 2% and 22% for predicting no change", "least_change_taken_as_resolved": "4%"}, "mean coordination number": {"bar": "missed, with an error in a change of 13% (15% among films), against a bar of 10% and 69% for predicting no change", "least_change_taken_as_resolved": "17%"}}}, "known_limit": "In the comparison with measurements, five of nine films with much La or Zr had a calculated κ of 1.6 to 1.8 times the measured one, though two of LaLuO₃ had a third too little. So a rise in κ that comes from adding either may not be real.", "atoms_in_the_cell": {"Hf": 10, "N": 10, "O": 55, "Zr": 25}, "density_g_per_cm3": 6.982, "youngs_modulus_gpa": 164.568, "mean_coordination": 6.543, "mean_bond_length_angstrom": 2.143, "formation_energy_ev_per_atom": -3.358, "static_dielectric_constant": 28.415, "refractive_index": 2.339, "tauc_gap_ev": 3.852, "bulk_modulus_gpa": 170.501, "shear_modulus_gpa": 61.446, "electronic_dielectric_constant": 5.225, "hse06_gap_between_levels_at_gamma_ev": 4.148, "failures": [], "structure_from_the_learned_potential": {"cubic_cell_side_angstrom": 10.667, "positions_angstrom": {"Hf": [[8.504, 6.383, 0.22], [0.961, 9.768, 5.618], [1.825, 5.979, 0.339], [2.858, 6.964, 3.166], [6.915, 7.507, 8.134], [0.812, 1.318, 2.05], [1.023, 4.144, 8.552], [5.873, 10.369, 9.271], [9.035, 10.189, 0.181], [2.985, 3.825, 3.604]], "N": [[0.179, 0.524, 6.983], [1.8, 5.324, 4.288], [2.951, 10.197, 5.773], [2.537, 4.326, 9.965], [2.185, 0.014, 2.829], [2.675, 4.745, 7.228], [10.025, 6.245, 5.378], [8.586, 1.249, 5.739], [5.219, 8.962, 7.914], [7.149, 4.153, 5.064]], "O": [[2.196, 8.33, 1.535], [2.895, 7.605, 7.284], [9.042, 4.889, 1.819], [0.932, 6.422, 2.1], [1.538, 7.485, 9.732], [1.702, 3.151, 2.046], [9.997, 9.338, 4.491], [7.25, 2.887, 1.084], [7.125, 7.319, 1.442], [3.862, 6.594, 10.181], [3.39, 5.219, 1.869], [2.549, 1.338, 0.324], [1.539, 8.08, 4.252], [4.638, 7.522, 2.26], [2.219, 2.44, 4.939], [0.4, 5.97, 7.851], [5.067, 9.482, 4.4], [6.522, 6.504, 9.877], [4.881, 1.634, 5.536], [9.802, 10.157, 2.129], [9.715, 8.133, 0.363], [3.982, 6.944, 4.889], [10.345, 3.608, 7.031], [4.673, 9.302, 10.532], [4.359, 4.206, 5.029], [6.72, 0.996, 7.851], [9.404, 7.257, 3.091], [0.246, 0.409, 0.277], [9.52, 2.153, 2.07], [9.623, 3.736, 4.398], [8.765, 6.927, 8.897], [7.607, 3.444, 7.558], [2.066, 2.217, 7.904], [8.383, 1.458, 9.883], [8.173, 8.943, 6.837], [4.358, 2.445, 2.462], [5.18, 4.173, 10.442], [7.602, 6.444, 6.475], [0.499, 8.328, 6.876], [5.362, 1.468, 10.365], [0.163, 2.606, 9.649], [5.008, 3.284, 7.966], [2.379, 9.97, 9.447], [6.695, 7.242, 4.24], [7.059, 1.787, 3.54], [4.797, 10.453, 2.204], [7.543, 9.391, 9.428], [7.627, 9.545, 3.963], [10.041, 9.898, 8.967], [7.28, 10.398, 1.41], [0.008, 5.169, 10.405], [6.158, 4.95, 2.558], [8.121, 4.411, 9.969], [0.117, 1.049, 4.05], [5.335, 6.247, 7.322]], "Zr": [[6.785, 2.263, 5.992], [4.238, 8.679, 6.06], [3.803, 0.42, 4.117], [0.094, 2.147, 5.727], [6.763, 2.931, 9.363], [3.442, 8.305, 9.102], [5.771, 5.739, 5.29], [8.553, 7.833, 5.005], [1.517, 6.381, 6.185], [0.199, 8.499, 2.566], [1.025, 0.77, 9.021], [10.462, 5.441, 3.552], [9.417, 3.246, 0.307], [4.188, 5.076, 8.66], [8.775, 0.489, 3.704], [6.245, 8.792, 2.705], [3.099, 10.105, 1.023], [3.479, 2.87, 6.597], [8.812, 4.747, 6.255], [8.684, 0.088, 7.514], [5.435, 6.065, 1.029], [3.476, 3.082, 0.593], [6.086, 1.39, 1.691], [10.528, 7.83, 8.741], [7.702, 3.778, 3.024]]}}, "structure_relaxed_by_dft": {"cubic_cell_side_angstrom": 10.655, "positions_angstrom": {"Hf": [[8.521, 6.363, 0.211], [0.95, 9.787, 5.569], [1.823, 6.03, 0.343], [2.856, 6.959, 3.154], [6.924, 7.508, 8.124], [0.797, 1.309, 2.062], [1.003, 4.154, 8.554], [5.894, 10.372, 9.296], [9.034, 10.162, 0.184], [2.99, 3.813, 3.589]], "N": [[0.163, 0.513, 6.967], [1.804, 5.318, 4.282], [2.949, 10.171, 5.787], [2.531, 4.353, 9.954], [2.166, 10.633, 2.836], [2.658, 4.746, 7.215], [10.015, 6.236, 5.358], [8.57, 1.249, 5.75], [5.24, 8.972, 7.929], [7.158, 4.143, 5.062]], "O": [[2.196, 8.267, 1.478], [2.928, 7.584, 7.279], [9.042, 4.868, 1.826], [0.927, 6.406, 2.105], [1.545, 7.481, 9.661], [1.669, 3.15, 2.064], [9.973, 9.311, 4.468], [7.243, 2.873, 1.074], [7.12, 7.295, 1.438], [3.864, 6.606, 10.177], [3.388, 5.21, 1.865], [2.534, 1.343, 0.361], [1.538, 8.076, 4.226], [4.628, 7.512, 2.245], [2.225, 2.421, 4.918], [0.371, 5.952, 7.81], [5.071, 9.473, 4.399], [6.528, 6.509, 9.864], [4.868, 1.625, 5.547], [9.768, 10.147, 2.13], [9.715, 8.123, 0.36], [3.968, 6.927, 4.878], [10.288, 3.564, 7.079], [4.674, 9.304, 10.533], [4.352, 4.19, 5.023], [6.702, 1.011, 7.862], [9.376, 7.23, 3.07], [0.253, 0.395, 0.295], [9.483, 2.132, 2.105], [9.636, 3.703, 4.427], [8.764, 6.91, 8.878], [7.567, 3.472, 7.564], [2.023, 2.225, 7.862], [8.385, 1.441, 9.878], [8.19, 8.921, 6.825], [4.332, 2.444, 2.458], [5.183, 4.193, 10.415], [7.592, 6.438, 6.457], [0.539, 8.331, 6.839], [5.328, 1.496, 10.358], [0.173, 2.607, 9.674], [4.972, 3.292, 7.968], [2.392, 9.986, 9.436], [6.674, 7.234, 4.227], [7.034, 1.773, 3.536], [4.775, 10.445, 2.211], [7.574, 9.387, 9.378], [7.616, 9.527, 3.925], [10.056, 9.893, 8.96], [7.228, 10.369, 1.333], [0.002, 5.209, 10.388], [6.152, 4.928, 2.563], [8.122, 4.41, 9.972], [0.132, 1.014, 4.078], [5.328, 6.267, 7.303]], "Zr": [[6.767, 2.259, 6.001], [4.26, 8.666, 6.062], [3.798, 0.414, 4.126], [0.128, 2.169, 5.731], [6.745, 2.942, 9.363], [3.452, 8.318, 9.097], [5.77, 5.728, 5.277], [8.542, 7.816, 4.984], [1.544, 6.389, 6.164], [0.181, 8.472, 2.548], [1.024, 0.777, 9.013], [10.462, 5.406, 3.55], [9.398, 3.23, 0.327], [4.17, 5.1, 8.638], [8.767, 0.488, 3.728], [6.235, 8.763, 2.68], [3.08, 10.089, 1.027], [3.474, 2.874, 6.592], [8.812, 4.746, 6.273], [8.676, 0.078, 7.53], [5.434, 6.051, 1.019], [3.469, 3.096, 0.574], [6.062, 1.38, 1.692], [10.518, 7.826, 8.683], [7.694, 3.754, 3.024]]}}, "run_times": ["melt and quench on the learned potential PET-MAD-S 1.6 (with VASP's single points, to correct its pressure), 6 runs (97 to 100 atoms): 6,239 to 11,391 s each on 4 vCPUs (AMD EPYC).", "r²SCAN+rVV10 relaxation in VASP, 6 runs (97 to 100 atoms): 355 to 1,494 s each on 16 vCPUs (AMD EPYC).", "r²SCAN response to a field in VASP, 4 runs (97 to 100 atoms): 1,178 to 2,354 s each on 16 vCPUs (AMD EPYC, Intel Xeon).", "r²SCAN+rVV10 force constants in VASP, 4 runs (97 to 100 atoms): 431 to 1,132 s each on 16 vCPUs (AMD EPYC, Intel Xeon).", "r²SCAN+rVV10 elastic constants in VASP, 6 runs (97 to 100 atoms): 771 to 1,853 s each on 16 vCPUs (AMD EPYC, Intel Xeon).", "HSE06 levels in VASP, 4 runs (97 to 100 atoms): 257 to 354 s each on 16 vCPUs (AMD EPYC).", "r²SCAN optical spectrum in VASP, 4 runs (97 to 100 atoms): 678 to 992 s each on 16 vCPUs (AMD EPYC, Intel Xeon)."]}